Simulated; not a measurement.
{"formula": "MoIr5", "space_group": "Cmmm", "property": "electric field gradients and quadrupole couplings", "method": {"name": "r²SCAN", "program": "dft", "known_error": "These runs use's own PAW data, which differ from the ground state's."}, "notes": ["The gradients are for atoms at rest. Vzz is the tensor's principal value of largest size. A coupling is the size of eQVzz/h, for the isotope's tabulated quadrupole moment Q (Stone, IAEA, INDC(NDS)-0833, 2021). A site's number counts its element's sites in the structure's order.", "Spin–orbit coupling is left out, which can move the gradients at and beside Ir. In our tests it moved some heavy elements' by next to nothing, and Bi's in Bi₂Se₃ by over half."], "caution": "Some of these results are doubtful; see the notes after them.", "values": {"sites": {"Mo": {"Vzz_1e21_V_per_m2": 1.52, "asymmetry": 0.3, "isotope": "95Mo", "quadrupole_coupling_size_MHz": 0.809, "highest_NQR_line_MHz": 0.239}, "Ir1": {"Vzz_1e21_V_per_m2": 3.18, "asymmetry": 0.84, "Vzz_axis": "along a", "isotope": "191Ir", "quadrupole_coupling_size_MHz": 62.8, "highest_NQR_line_MHz": 34.9}, "Ir2": {"Vzz_1e21_V_per_m2": 3.36, "asymmetry": 0.4, "Vzz_axis": "along b", "isotope": "191Ir", "quadrupole_coupling_size_MHz": 66.2, "highest_NQR_line_MHz": 34.0}, "Ir3": {"Vzz_1e21_V_per_m2": 1.51, "asymmetry": 0.16, "Vzz_axis": "along b", "isotope": "191Ir", "quadrupole_coupling_size_MHz": 29.8, "highest_NQR_line_MHz": 15.0}}}, "structure": {"cell": {"a": 3.859, "b": 11.534, "c": 3.874}, "sites": [["Mo", "2a", 0, 0, 0], ["Ir", "2c", 0.5, 0, 0.5], ["Ir", "4i", 0, 0.3395, 0], ["Ir", "4j", 0, 0.1659, 0.5]], "relaxed_in": "r²SCAN", "starting_structure": "a calculated one from the Alexandria database"}, "ground_state": {"method": "r²SCAN", "program": "dft", "energy_above_hull_meV_per_atom": 17, "magnetic_order": "none"}, "notes_on_the_results": {"notes": ["At Ir2, a coarser mesh of k-points changes the gradient by 5%.", "By Löwdin's projections in the DFT code, Ir1's d orbitals hold 7.83 electrons, and dxy + dx²−y² − (dxz + dyz)/2 − dz² is −0.03, with z along the axis of Vzz; Ir2's d orbitals hold 7.88 electrons, and dxy + dx²−y² − (dxz + dyz)/2 − dz² is −0.01, with z along the axis of Vzz; Ir3's d orbitals hold 7.87 electrons, and dxy + dx²−y² − (dxz + dyz)/2 − dz² is 0.00, with z along the axis of Vzz. These counts move charge from anions to cations, so they compare only between sites with like neighbours, and to about 0.03 electron. A positive imbalance makes Vzz more positive, but uneven p orbitals, which aren't counted, often outweigh it.", "The gradient at Ir1, Ir2 and Ir3 is less sure than the known error says.", "At Mo, a coarser mesh of k-points may change the gradient by up to a quarter, or by 0.04 × 10²¹ V/m² where it is small.", "Where the asymmetry is near 1, Vzz's sign and axis say little."]}, "run_times": {"this_property": ["r²SCAN single point with electric field gradients (6 atoms, 4,500 k-points): 91 s on 4 vCPUs (Intel Xeon).", "r²SCAN single point with electric field gradients on a coarser k-mesh as a check (6 atoms, 2,112 k-points): 47 s on 4 vCPUs (Intel Xeon).", "r²SCAN single point (6 atoms, 972 k-points): 21 s on 4 vCPUs (AMD EPYC).", "Together these used 11 vCPU-minutes."]}}